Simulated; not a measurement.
{"material": "TiN(001) on ZrC(001) (rock salt structure)", "family": "metal films on conducting carbides and nitrides", "design": {"metal": "TiN(001)", "substrate": "ZrC(001)"}, "interface": "TiN(001) on ZrC(001) (rock salt structure)", "metal_structure": "rock salt", "model": "A clean film on a clean face, at 0 K. It is strained to a common cell with at least six of its atoms to a layer, and never to a smaller one or a multiple of that, even where the two lattices match, so it usually meets the face at many different sites. The work of adhesion is the work to part them, or twice the metal's surface energy if that is less. The contact angle follows from it by the Young–Dupré equation.", "method": "r²SCAN+rVV10 with PAW at 450 eV, in the DFT code. The learned potential PET-MAD searched for the face's reconstruction and the film's placing, and DFT relaxed the lowest that it found, with the ceramic's lower half held and the film's outer layers rigid. There is no dipole correction. Each material's crystal and surface energy, and an insulator's band edges, were calculated once beforehand, and aren't among this design's timed runs.", "check_against_measurements": {"summary": "The work of adhesion was compared with published wetting, mostly read at second hand (Samsonov 1980, Xiao 1996, Nicholas 1998, Frage 2002, and others). Nearly all is of liquid drops, whose works were divided by 0.78, the median ratio of the liquids' measured tensions to the calculated surface energies. Only six pairs on these crystals were scored, too few for a verdict. Changes between Ag, Cu, Co and Ni on TiN were 0.89 J/m² off, against 1.68 for predicting none. The one change of substrate was 2.7 J/m² off, against a single doubtful angle for Co on ZrN, so the least change is supported only for a change of metal. On TiN and TiC, Ag, Cu, Co and Sn came out 0.5 to 1.2 J/m² too high. Pairs that reacted in the laboratory or were disputed were left out, though some are allowed here, such as Co on TiC. The angle was not scored, and the height is unchecked. Those six are all on the rock salt structure. Two that were found later, Cu on Mo₂C and Ag on Ti₂SnC, were missed by 0.1 and 0.2 J/m². The second was calculated to wet fully, so its value is just twice silver's surface energy. The other structures are unchecked, as are films of Sb, Bi and compounds.", "properties": {"work of adhesion": {"bar": "missed, with an error in a change of 1.30 J/m² where at most 0.45 was allowed, on 4 independent changes where 8 were needed", "least_change_taken_as_resolved": "1.5 J/m²"}}}, "warnings": ["The film is perfectly ordered, and none of its elements is let gather at a face. Its contact angle is only formal."], "work_of_adhesion_J_per_m2": 1.41, "work_to_part_J_per_m2": 1.41, "work_to_part_before_sides_relax_J_per_m2": 2.11, "work_to_part_by_PET_MAD_J_per_m2": 0.86, "given_back_as_sides_relax_J_per_m2": {"film": 0.6, "ceramic": 0.11}, "contact_angle_degrees": 102, "metal_surface_energy_J_per_m2": 1.78, "ceramic_surface_energy_mean_of_both_faces_J_per_m2": 2.0, "first_layer_above_highest_ceramic_atom_angstrom": 2.5, "first_layer_to_nearest_ceramic_atom": {"N–Zr": {"least_angstrom": 2.8, "mean_angstrom": 3.02, "film_atoms": 5, "film_atoms_near_the_least": 4, "near_means_within_angstrom": 0.35}, "N–C": {"least_angstrom": 2.85, "mean_angstrom": 3.0, "film_atoms": 5, "film_atoms_near_the_least": 5, "near_means_within_angstrom": 0.35}, "Ti–Zr": {"least_angstrom": 3.04, "mean_angstrom": 3.1, "film_atoms": 5, "film_atoms_near_the_least": 5, "near_means_within_angstrom": 0.35}, "Ti–C": {"least_angstrom": 2.12, "mean_angstrom": 2.88, "film_atoms": 5, "film_atoms_near_the_least": 1, "near_means_within_angstrom": 0.35}}, "in_the_top_angstrom_of_a_cell_of_the_bare_face": "1 C and 1 Zr", "area_angstrom2": 44.2, "film_principal_strains": [-0.0044, -0.0044], "angle_as_laid_between_film_shortest_in_plane_bond_and_face_shortest_repeat_degrees": 18.4, "k_mesh": [4, 4, 1], "structure_relaxed_by_PET_MAD": {"cell_angstrom": [[6.651, 0.0, 0.0], [0.0, 6.651, 0.0], [0.0, 0.0, 27.109]], "elements": ["Zr", "Zr", "Zr", "Zr", "C", "C", "C", "C", "Zr", "Zr", "Zr", "Zr", "C", "C", "C", "C", "Zr", "Zr", "Zr", "Zr", "C", "C", "C", "C", "Zr", "Zr", "Zr", "Zr", "C", "C", "C", "C", "Ti", "Ti", "Ti", "Ti", "Ti", "N", "N", "N", "N", "N", "Ti", "Ti", "Ti", "Ti", "Ti", "N", "N", "N", "N", "N", "Ti", "Ti", "Ti", "Ti", "Ti", "N", "N", "N", "N", "N", "Ti", "Ti", "Ti", "Ti", "Ti", "N", "N", "N", "N", "N"], "positions_angstrom": [[1.663, 1.663, 5.564], [1.663, 4.988, 5.564], [4.988, 1.663, 5.564], [4.988, 4.988, 5.564], [0.0, 6.65, 5.5], [0.0, 3.324, 5.5], [3.326, 6.65, 5.5], [3.326, 3.324, 5.5], [0.0, 0.0, 7.834], [0.0, 3.326, 7.834], [3.326, 0.0, 7.834], [3.326, 3.326, 7.834], [1.663, 1.663, 7.834], [1.663, 4.988, 7.834], [4.988, 1.663, 7.834], [4.988, 4.988, 7.834], [1.661, 1.658, 10.158], [1.667, 4.991, 10.169], [4.984, 1.659, 10.168], [4.99, 4.992, 10.158], [0.017, -0.004, 10.21], [-0.001, 3.304, 10.21], [3.326, 0.013, 10.208], [3.308, 3.322, 10.209], [0.046, 6.57, 12.461], [-0.076, 3.278, 12.442], [3.393, 6.694, 12.463], [3.282, 3.388, 12.446], [1.644, 1.656, 12.719], [1.69, 4.994, 12.512], [4.973, 1.672, 12.511], [5.001, 4.992, 12.524], [5.515, 6.916, 15.328], [2.891, 5.514, 15.303], [6.896, 4.324, 15.352], [4.325, 9.563, 15.331], [8.258, 8.271, 14.816], [4.908, 4.919, 15.399], [2.302, 3.56, 15.217], [6.283, 8.966, 15.221], [3.554, 7.532, 15.191], [7.518, 6.29, 15.194], [7.567, 6.292, 17.364], [4.903, 4.923, 17.42], [2.257, 3.56, 17.367], [6.277, 8.915, 17.369], [3.544, 7.574, 17.36], [5.569, 6.931, 17.354], [2.898, 5.581, 17.348], [6.92, 4.265, 17.36], [4.254, 9.56, 17.356], [8.241, 8.249, 17.337], [5.576, 6.917, 19.497], [2.916, 5.587, 19.497], [6.906, 4.257, 19.497], [4.246, 9.578, 19.497], [8.236, 8.248, 19.497], [4.911, 4.922, 19.497], [2.25, 3.592, 19.497], [6.241, 8.913, 19.497], [3.581, 7.582, 19.497], [7.571, 6.252, 19.497], [7.571, 6.252, 21.609], [4.911, 4.922, 21.609], [2.25, 3.592, 21.609], [6.241, 8.913, 21.609], [3.581, 7.582, 21.609], [5.576, 6.917, 21.609], [2.916, 5.587, 21.609], [6.906, 4.257, 21.609], [4.246, 9.578, 21.609], [8.236, 8.248, 21.609]]}, "structure_relaxed_by_DFT": {"cell_angstrom": [[6.651, 0.0, 0.0], [0.0, 6.651, 0.0], [0.0, 0.0, 27.109]], "elements": ["Zr", "Zr", "Zr", "Zr", "C", "C", "C", "C", "Zr", "Zr", "Zr", "Zr", "C", "C", "C", "C", "Zr", "Zr", "Zr", "Zr", "C", "C", "C", "C", "Zr", "Zr", "Zr", "Zr", "C", "C", "C", "C", "Ti", "Ti", "Ti", "Ti", "Ti", "N", "N", "N", "N", "N", "Ti", "Ti", "Ti", "Ti", "Ti", "N", "N", "N", "N", "N", "Ti", "Ti", "Ti", "Ti", "Ti", "N", "N", "N", "N", "N", "Ti", "Ti", "Ti", "Ti", "Ti", "N", "N", "N", "N", "N"], "positions_angstrom": [[1.663, 1.663, 5.564], [1.663, 4.988, 5.564], [4.988, 1.663, 5.564], [4.988, 4.988, 5.564], [0.0, 6.65, 5.5], [0.0, 3.324, 5.5], [3.326, 6.65, 5.5], [3.326, 3.324, 5.5], [0.0, 0.0, 7.834], [0.0, 3.326, 7.834], [3.326, 0.0, 7.834], [3.326, 3.326, 7.834], [1.663, 1.663, 7.834], [1.663, 4.988, 7.834], [4.988, 1.663, 7.834], [4.988, 4.988, 7.834], [1.661, 1.658, 10.167], [1.665, 4.991, 10.166], [4.984, 1.659, 10.166], [4.987, 4.991, 10.156], [0.012, -0.002, 10.202], [-0.002, 3.311, 10.202], [3.324, 0.011, 10.202], [3.312, 3.324, 10.202], [0.054, 6.57, 12.466], [-0.076, 3.265, 12.447], [3.393, 6.704, 12.474], [3.267, 3.39, 12.453], [1.646, 1.658, 12.688], [1.677, 4.989, 12.553], [4.974, 1.67, 12.555], [4.996, 4.989, 12.494], [5.525, 6.935, 15.264], [2.885, 5.53, 15.245], [6.917, 4.328, 15.278], [4.323, 9.554, 15.259], [8.257, 8.274, 14.808], [4.914, 4.923, 15.338], [2.304, 3.564, 15.171], [6.29, 8.967, 15.178], [3.552, 7.535, 15.148], [7.523, 6.301, 15.155], [7.578, 6.295, 17.301], [4.908, 4.928, 17.337], [2.261, 3.562, 17.3], [6.282, 8.917, 17.305], [3.55, 7.583, 17.298], [5.569, 6.93, 17.304], [2.91, 5.579, 17.301], [6.919, 4.275, 17.306], [4.264, 9.572, 17.303], [8.244, 8.254, 17.294], [5.58, 6.922, 19.439], [2.92, 5.591, 19.439], [6.911, 4.261, 19.439], [4.25, 9.582, 19.439], [8.241, 8.252, 19.439], [4.915, 4.926, 19.439], [2.255, 3.596, 19.439], [6.246, 8.917, 19.439], [3.585, 7.587, 19.439], [7.576, 6.256, 19.439], [7.576, 6.256, 21.552], [4.915, 4.926, 21.552], [2.255, 3.596, 21.552], [6.245, 8.917, 21.552], [3.585, 7.587, 21.552], [5.58, 6.922, 21.552], [2.92, 5.591, 21.552], [6.911, 4.261, 21.552], [4.25, 9.582, 21.552], [8.241, 8.252, 21.552]]}, "run_times": ["search of a film's placings with PET-MAD (72 atoms): 41 s on 16 vCPUs (Intel Xeon).", "r²SCAN+rVV10 relaxation of a slab, 5 runs (32 to 72 atoms): 40 to 97 s each on 16 vCPUs (AMD EPYC)."]}